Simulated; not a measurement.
{"step": "CH3N(C)CH2CH2NCH2* → CH3N(C)CH2CH2NCH* + H*", "face": "NiAl(110)", "about": "Part of a network of reactions for the thermal atomic layer deposition of NiAl on itself. The slab was cut from the crystal at rev-vdW-DF2's lattice (a = 2.881 Å), and is 6.2 Å thick, with its lowest 50% of atoms held and Al and Ni outermost. In rev-vdW-DF2 it had the lowest surface energy of 8 endings of 5 low-index faces that aren't polar, each in its smallest cell, at chemical potentials midway between those of the film's equilibria with its two neighbouring solids. In rev-vdW-DF2's tests of this slab with Cl, CO and an adatom, a finer k-mesh than the energies' moved an energy of adsorption by up to 0.02 eV (1.2%), a wider cell (where the site was the same) by 0.01 eV (1.1%), and more held layers by 0.04 eV (2.9%), where the percentages are of those energies' mean size.", "method": "Plane-wave PAW DFT in our DFT code. rev-vdW-DF2 made the structures and vibrations, from starts that learned potentials proposed, and r²SCAN+rVV10, optB88-vdW and RPBE are single points on those structures. optB88-vdW is close kin to rev-vdW-DF2, so their agreement shows little, and RPBE has no dispersion, so it binds large fragments too weakly. A star marks what is adsorbed. Each fragment is alone in its cell on a clean face, where a film that grows is crowded and rough. Energies are electronic, with no zero-point energy unless they say so. The slab is Al32Ni32, with its lowest 32 atoms held, in a cell of 0.94 nm² by 22.5 Å, with a dipole correction. Its k-mesh is 2×2 shifted for structures and 3×3 for energies, which are extrapolated from a Gaussian smearing of 0.2 eV. Each energy had a search for lower electronic states. rev-vdW-DF2's also tested for a magnet, and the other methods have spin only where it found one. Wavenumbers are with the slab held still, so by the reduced mass the stretch of a bond to one of its atoms is too low, by up to about half where that atom is much the lighter. Reactants and products are each at their lowest found, and apart, from runs that aren't among those timed here. Atoms count as bonded within 1.22 times the sum of their covalent radii plus 0.1 Å, and hollows of different stacking aren't told apart.", "search": "The learned potential PET-MAD began 18 scans and 40 guesses with the bonds half made, and refined the lowest, which it also tried at 24 other places. Another learned potential climbed from 32 copies of the lowest tops. DFT tried 4 of the lowest paths, and a lower one may exist. Moves between sites and conformers are taken to be faster than the step. One calculator jumped between all these structures, which is the likely cause of any warning on its trajectory's energy.", "known_errors": ["Against 15 barriers of small molecules on Ru, Rh, Ir and NiAl, derived from measurements (three are those of functionals that match molecular beams, one of them RPBE), the mean absolute error was 0.41 eV (46% of the mean size) in rev-vdW-DF2, 0.50 (55%) in r²SCAN+rVV10, 0.35 (39%) in optB88-vdW and 0.16 (18%) in RPBE. On average rev-vdW-DF2 put the 7 from the gas 0.56 eV (77%) too low, the 5 splittings on the surface 0.29 eV (31%) too low and the 3 recombinations 0.28 eV (22%) too high. In rev-vdW-DF2, 29 differences between them of over 0.2 eV (0.87 on average) were 58% off, and 86% had the right sign. So rev-vdW-DF2 missed our pass mark (0.2 eV and 25%, with differences under 50% off and 85% right in sign). RPBE met it. Trends between faces are barely tested. No measured case had a halogen, a precursor or a large ligand, or was on Mo or a silicide.", "A random 162 steps were searched again on PET-MAD alone, about three times as hard and from another seed. In rev-vdW-DF2 its top was over 0.1 eV lower (about 14% of a typical barrier) in 24, and that much higher in 11. Only 10 of the lower ones were converged saddles that lead to the products, and those were at most 0.5 eV lower.", "As a test of the program alone, VASP made r²SCAN+rVV10 single points on the same structures for 1099 steps of smaller fragments without spin. Its barriers differed from our DFT code's by a mean 0.004 eV (0.6% of their mean size), and by at most 0.03."], "outcome": "The top is a saddle that was converged on DFT's forces, with a negative curvature along its mode. DFT relaxations from its two sides gave the structures before and after it. Those could stop at 0.05 eV/Å, so either may be a shelf and no true minimum.", "top_above_the_reactants_eV": {"rev-vdW-DF2": 0.53, "r²SCAN+rVV10": 0.47, "optB88-vdW": 0.6, "RPBE": 0.63, "range": "0.16 eV, 29% of their mean size (0.13 eV without RPBE)"}, "reaction_energy_eV": {"rev-vdW-DF2": -0.04, "r²SCAN+rVV10": -0.16, "optB88-vdW": 0.04, "RPBE": 0.03, "range": "0.20 eV, of values near zero (0.20 eV without RPBE)", "signs": "differ"}, "rates": {"about": "By transition-state theory, at kT/h over the highest in free energy of the top and the two sides, with no tunnelling, diffusion or count of equivalent paths. Where two fragments meet, a constant is per site, and is to be multiplied by both coverages. The adsorbate's atoms vibrate harmonically on a rigid slab, with imaginary modes and those under 50 cm⁻¹ raised to that, which understates the entropy of what is loosely bound.", "°C": [200, 300, 400], "forward": {"rev-vdW-DF2_zero_point_change_to_the_top_eV": -0.15, "rev-vdW-DF2_prefactor_over_the_top_at_300_°C_per_s": "7.4e+12", "log10_rate_constant_per_s": {"rev-vdW-DF2": [8.8, 9.6, 10.1], "r²SCAN+rVV10": [9.3, 10.0, 10.5], "optB88-vdW": [8.0, 8.9, 9.5], "RPBE": [7.7, 8.7, 9.4], "range": [1.6, 1.3, 1.1], "range_without_RPBE": [1.3, 1.1, 1.0]}}, "backward": {"rev-vdW-DF2_zero_point_change_to_the_top_eV": 0.0, "rev-vdW-DF2_prefactor_over_the_top_at_300_°C_per_s": "6.4e+12", "log10_rate_constant_per_s": {"rev-vdW-DF2": [6.7, 7.8, 8.5], "r²SCAN+rVV10": [6.0, 7.2, 8.0], "optB88-vdW": [6.7, 7.8, 8.5], "RPBE": [6.4, 7.5, 8.3], "range": [0.7, 0.6, 0.5], "range_without_RPBE": [0.7, 0.6, 0.5]}}}, "in_rev-vdW-DF2": {"apart": {"CH3N(C)CH2CH2NCH2*": "C to 2 Al and 2 Ni; N to 1 Al and 1 Ni; C to 1 Ni", "CH3N(C)CH2CH2NCH*": "C to 2 Al and 2 Ni; N to 1 Al and 1 Ni; C to 1 Al and 2 Ni", "H*": "H to 1 Al and 2 Ni"}, "along_the_path": {"before": {"eV_against_the_top_on_the_structures_mesh": -0.39, "parting_C14–H16_Å": 1.11, "bonded": "C to 2 Al and 2 Ni; N to 1 Al and 1 Ni; C to 1 Al and 1 Ni"}, "top": {"eV_against_the_top_on_the_structures_mesh": 0.0, "parting_C14–H16_Å": 1.6, "bonded": "C to 2 Al and 2 Ni; N to 1 Al and 1 Ni; C to 1 Al and 2 Ni; H to 1 Ni"}, "after": {"eV_against_the_top_on_the_structures_mesh": -0.57, "parting_C14–H16_Å": 2.95, "bonded": "C to 2 Al and 2 Ni; N to 1 Al and 1 Ni; C to 1 Al and 2 Ni; H to 1 Al and 2 Ni"}}, "at_the_top": {"bonds_to_the_slab_Å": {"C1–Ni(s)": [1.93, 1.95], "C1–Al(s)": [2.2, 2.23], "N13–Al(s)": [1.92], "N13–Ni(s)": [2.06], "C14–Ni(s)": [2.0, 2.2], "C14–Al(s)": [2.27], "H16–Ni(s)": [1.51]}, "own_bonds_Å": {"C1–N2": 1.37, "N2–C3": 1.46, "N2–C7": 1.46, "C7–C10": 1.54, "C10–N13": 1.48, "N13–C14": 1.41}, "bader_charge_e": -2.08, "bader_charges_e": {"C1": -0.58, "N2": -1.05, "C3": 0.33, "C7": 0.33, "C10": 0.31, "N13": -1.29, "C14": -0.19}, "work_function_eV": {"clean": 4.89, "with_it": 3.49}, "d_band_centre_of_the_bonded_atoms_when_clean_eV": -1.53, "largest_move_of_a_slab_atom_Å": 0.27, "wavenumbers_cm-1": "755i 86 113 153 165 210 246 266 292 324 338 381 407 470 512 579 613 648 782 828 906 938 1010 1016 1053 1081 1124 1155 1206 1217 1249 1308 1326 1340 1394 1411 1414 1426 1441 1818 2882 2896 2906 2925 2936 2971 2978 3023", "structure_Å": "C1 0.00 0.00 1.03; N2 0.24 -0.13 2.37; C3 -0.55 -1.05 3.18; H4 -1.60 -1.00 2.86; H5 -0.22 -2.10 3.05; H6 -0.47 -0.77 4.24; C7 1.54 0.26 2.91; H8 1.44 0.51 3.98; H9 1.86 1.16 2.37; C10 2.61 -0.85 2.79; H11 2.34 -1.69 3.47; H12 3.58 -0.45 3.13; N13 2.73 -1.41 1.43; C14 3.36 -2.66 1.31; H15 3.88 -2.97 2.24; H16 2.22 -3.77 1.45; Al(s) -1.66 1.12 0.04; Al(s) 1.54 -1.15 -0.05; Ni(s) 0.91 1.23 -0.15; Ni(s) -0.97 -1.32 -0.03; Ni(s) 4.20 -1.08 0.04; Al(s) 4.97 -3.53 -0.03; Ni(s) 2.42 -3.78 -0.04"}}, "run_times": ["a search for a fragment's poses with the learned potential PET-MAD (80 atoms): 621 s on 16 vCPUs (AMD EPYC).", "a search for a step's saddles with the learned potential PET-MAD (80 atoms): 333 s on 16 vCPUs (AMD EPYC).", "rev-vdW-DF2 search for a saddle and its ends in our DFT code, with the learned potential PET-MAD choosing the steps, 2 runs (80 atoms): 272 to 558 s each on 16 vCPUs (AMD EPYC).", "rev-vdW-DF2 relaxation of a slab in our DFT code (64 atoms): 23 s on 16 vCPUs (AMD EPYC).", "rev-vdW-DF2 single point on a slab in our DFT code, with a search for lower electronic states, 3 runs (64 to 80 atoms): 11 to 231 s each on 16 vCPUs (AMD EPYC).", "r²SCAN+rVV10 single point on a slab in our DFT code, with a search for lower electronic states, 2 runs (64 to 80 atoms): 71 to 133 s each on 16 vCPUs (AMD EPYC).", "optB88-vdW single point on a slab in our DFT code, with a search for lower electronic states, 2 runs (64 to 80 atoms): 18 to 35 s each on 16 vCPUs (AMD EPYC).", "RPBE single point on a slab in our DFT code, with a search for lower electronic states, 2 runs (64 to 80 atoms): 17 to 25 s each on 16 vCPUs (AMD EPYC).", "searches for saddles and their ends with a learned potential, and not DFT (80 atoms): 31 s on one shared H100.", "rev-vdW-DF2 force constants of an adsorbate by finite differences in our DFT code, 3 runs (80 atoms): 322 to 562 s each on 16 vCPUs (AMD EPYC, Intel Xeon)."]}